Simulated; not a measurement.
{"formula": "Cs2MoBr2Cl4", "space_group": "I4/mmm", "property": "Bader charges", "method": {"name": "r²SCAN+U+rVV10 (U = 2.7 eV on Mo), with Bader's analysis of the density", "program": "our DFT code", "known_error": "In our tests on over 100 crystals, our DFT code's and VASP's mean charges of an element differed by 0.01 e in the median, and by about 0.3 e at most, in perchlorates, where our DFT code's match a calculation with all the electrons."}, "notes": ["A Bader charge is not an oxidation state: in a salt it's usually smaller, and in an alloy it also counts how the atoms share the space.", "Our own script averages the atoms' charges, and gives any maximum of the density on a bond between two like atoms of a non-metal or metalloid to those atoms.", "The remaining notes are on the crystal's structure and ground state.", "r²SCAN+U+rVV10 can choose the wrong magnetic order, or give one to a crystal that really has none."], "caution": "The crystal's structure or ground state is in some doubt; see the notes after the results.", "structure": {"cell": {"a": 7.325, "c": 10.456}, "sites": [["Cs", "4d", 0, 0.5, 0.25], ["Mo", "2a", 0, 0, 0], ["Br", "4e", 0, 0, 0.248], ["Cl", "8h", 0.2304, 0.2304, 0]], "relaxed_in": "r²SCAN+U+rVV10 (U = 2.7 eV on Mo)", "starting_structure": "a calculated one, made by putting other elements into a structure from the Materials Project or the Crystallography Open Database and relaxing it with the learned potential PET-OMat"}, "values": {"mean_charges_e": {"Cs": 0.87, "Mo": 1.93, "Br": -0.6, "Cl": -0.62}, "mean_basin_volumes_Å3": {"Cs": 35.9, "Mo": 12.7, "Br": 35.8, "Cl": 30.8}}, "ground_state": {"method": "r²SCAN+U+rVV10", "program": "our DFT code", "energy_above_hull_meV_per_atom": 0, "magnetic_order": "antiferromagnetic"}, "notes_on_the_results": {"notes": ["The remaining notes are on the crystal's structure and ground state.", "The gap in r²SCAN+U+rVV10 may be too narrow, but a U on Mo or W can also open a gap in a crystal that is really a metal."]}, "run_times": {"this_property": ["Our DFT code, r²SCAN+U+rVV10 single point with Bader charges (18 atoms, 72 k-points, spin-polarised): 30 s on 16 vCPUs (Intel Xeon)."]}}